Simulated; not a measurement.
{"formula": "CrIr4CuGa2", "space_group": "P4/mmm", "property": "relaxed structure and formation energy", "method": {"name": "r²SCAN", "program": "our DFT code", "known_error": "On magnetic metals in our tests, it missed measured formation enthalpies by 0.08 eV per atom and volumes by 2% on average. Its competing phases and elements may have used any of our builds. Put on one zero, their energies agreed within 0.13 meV per atom in nine of ten, but about one magnetic run in fifty ended in another state."}, "notes": ["A learned potential took the relaxation's first steps, and DFT finished it. No distortion of lower symmetry was looked for, except any that an order of spins or orbitals brings, so the crystal may be unstable against one.", "The values with spin–orbit coupling rest on a further run, with no atom moved and the spins started along c. All the others leave it out. In our tests on six compounds, our DFT code and VASP differed by 0.01 eV per atom on average in the coupling's effect on the formation energy.", "The hull is built from a list of measured and predicted phases of these elements, in the same method. Most of those were relaxed by a learned potential and then loosely by DFT, which in a few left the potential's cell as it was.", "In our tests the cohesive energies of 22 transition metals missed by 0.4 eV per atom on average, and a compound carries its elements' errors in proportion.", "The states at the Fermi level are averaged over about 0.1 eV.", "A label such as Ga1 counts that element's sites, in the structure's order.", "Our list of phases has no other structure of this formula, so none was compared.", "r²SCAN puts the magnetic metals Cr, Fe and Co too low in energy beside many of their compounds, so one that has been made can seem unstable, most of all where that element is among its competing phases. In our tests, the formation energies of CoSb, Co₂P, Zr₂Co, HfCo₂, FeGe, FeSi and Cr₃Si lay about 0.1 to 0.2 eV per atom above measured ones, but those of Pt's alloys with Cr or Fe (CrPt₃, FePt, FePt₃ and Fe₃Pt) lay about as far below.", "r²SCAN can give a metal moments that are too large, or that the real one lacks, and can choose the wrong order."], "structure": {"cell": {"a": 4.234, "c": 6.02}, "sites": [["Cr", "1a", 0, 0, 0], ["Ir", "4i", 0, 0.5, 0.2489], ["Cu", "1d", 0.5, 0.5, 0.5], ["Ga", "1b", 0, 0, 0.5], ["Ga", "1c", 0.5, 0.5, 0]], "relaxed_in": "r²SCAN", "before_relaxation": {"source": "a calculated one from the Open Quantum Materials Database", "space_group": "P4/mmm", "cell": {"a": 4.249, "c": 6.128}, "sites": [["Cr", "1a", 0, 0, 0], ["Ir", "4i", 0, 0.5, 0.2479], ["Cu", "1d", 0.5, 0.5, 0.5], ["Ga", "1b", 0, 0, 0.5], ["Ga", "1c", 0.5, 0.5, 0]]}}, "values": {"formation_energy_eV_per_atom": -0.31, "energy_above_hull_meV_per_atom": 16, "cohesive_energy_eV_per_atom": 5.5, "band_gap_eV": 0.0, "states_at_fermi_level_per_eV_per_atom": 0.3, "unenhanced_sommerfeld_coefficient_mJ_per_K2_per_mol_of_atoms": 0.71, "density_g_per_cm3": 15.75, "volume_Å3_per_atom": 13.49, "magnetic_order": "antiferromagnetic", "kind_of_order_is_decided_in_this_method": true, "net_moment_μB_per_formula_unit": 0.0, "formation_energy_with_spin_orbit_eV_per_atom": -0.288, "band_gap_with_spin_orbit_eV": 0.0, "states_at_fermi_level_with_spin_orbit_per_eV_per_atom": 0.33, "dimensions_of_bonding": 3, "is_polar": false, "nearest_neighbours_Å": {"Cr–Ir": 2.59, "Ir–Ga": 2.59, "Ir–Cu": 2.6}, "neighbours": {"Cr": "8 Ir at 2.59 Å and 6 Ga (4 at 2.99 and 2 at 3.01 Å)", "Ir": "2 Cr at 2.59 Å, 4 Ga (2 at 2.59 and 2 at 2.60 Å), 2 Cu at 2.60 Å and 6 Ir (4 at 2.99, 1 at 3.00 and 1 at 3.02 Å)", "Cu": "8 Ir at 2.60 Å and 6 Ga (4 at 2.99 and 2 at 3.01 Å)", "Ga1": "8 Ir at 2.60 Å, 4 Cu at 2.99 Å and 2 Cr at 3.01 Å", "Ga2": "8 Ir at 2.59 Å, 4 Cr at 2.99 Å and 2 Cu at 3.01 Å"}, "lowest_mixture_of_other_formulas": [{"formula": "CrIr3", "space_group": "Pm-3m", "share_of_atoms": 0.45, "formation_energy_eV_per_atom": -0.249, "structure_is_from": "the Materials Project"}, {"formula": "Ir3Ga5", "space_group": "P-4n2", "share_of_atoms": 0.4, "formation_energy_eV_per_atom": -0.517, "structure_is_from": "the Materials Project"}, {"formula": "Cu", "share_of_atoms": 0.125}, {"formula": "CrIr", "space_group": "Pmma", "share_of_atoms": 0.025, "formation_energy_eV_per_atom": -0.249, "structure_is_by_analogy": true}], "energy_above_that_mixture_meV_per_atom": 16}, "notes_on_the_results": {"notes": ["The formation energy is relative to antiferromagnetic bcc Cr, fcc Ir, fcc Cu and α-Ga."]}, "run_times": {"relaxation_and_ground_state": ["The learned potential PET-OMat, first guess at the structure, which DFT may not use (8 atoms): 9 s on 4 vCPUs (Intel Xeon).", "Our DFT code, r²SCAN single point, 9 runs: from 11 s (8 atoms, 294 k-points, light settings) to 52 s (16 atoms, 144 k-points, spin-polarised, light settings) on 4 vCPUs (Intel Xeon), summing to 4.2 min.", "Our DFT code, r²SCAN single point, 3 runs (16 atoms, spin-polarised): from 9 s (150 k-points, light settings) to 32 s (144 k-points, light settings) on 16 vCPUs, summing to 62 s.", "Our DFT code, r²SCAN relaxation, 2 runs (spin-polarised): 13 s (8 atoms, 360 k-points, 5 steps) and 41 s (16 atoms, 384 k-points, 4 steps) on 16 vCPUs.", "Our DFT code, r²SCAN single point with band energies (16 atoms, 384 k-points, bands at 168 k-points, spin-polarised): 34 s on 16 vCPUs (AMD EPYC).", "Our DFT code, r²SCAN single point with density of states (16 atoms, 96 k-points, 768-point k-mesh for the density of states, spin-polarised): 28 s on 16 vCPUs (AMD EPYC).", "Our DFT code, r²SCAN+SOC single point with density of states (16 atoms, 96 k-points, 768-point k-mesh for the density of states): 87 s on 16 vCPUs (Intel Xeon).", "Together these used 88 vCPU-minutes."]}}